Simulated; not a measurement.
{"material": "amorphous SiO₂/largely crystalline HfO₂ with an oxide layer of 50% Al and 50% Ti, at 3.6×10¹⁴ cations/cm²", "family": "thinner and thicker dipole layers between amorphous silica and largely crystalline hafnia", "design": {"dopant": "Al", "codopant": "Ti", "share": 50, "cations": 4}, "added_cations_1e14_per_cm2": {"Al": 1.81, "Ti": 1.81}, "method": "Learned potentials made this structure. NEP89 quenched the two films, and PET-MAD relaxed them, and then, with every mass set to 25 u, melted the middle of the stack at 5000 K, held it at 3200 K for 4.5 ps, cooled it to 1400 K in 9 ps and then to 100 K, and relaxed it. r²SCAN at 500 eV (PAW, Γ point, dipole correction) then relaxed it for up to 12 steps, towards 0.12 eV/Å. Atoms tagged 0 stayed where the potentials put them, and those tagged 2 moved as one body. The undoped stacks' and crystalline oxides' values were calculated beforehand in the DFT code, with the same PAW files. A threshold shift is the vacuum step of a blank, which is the same stack with a layer of HfO₂, less this stack's. The blank's layer has as many cations as this one. What HSE06 adds to the blank is taken from a blank with eight. No cell was tested for whether bonds still join the silica to the hafnia.", "check_against_measurements": "At this dose the method failed its check. With La, Al and Y, mean shifts from the blank were 0.165 V off, where predicting no shift gives 0.166, though the three came out in the measured order. From the stack with no layer, which wasn't the check's zero, they were 0.05 V off. The measured values were interpolated or scaled from other doses, and the other elements and quantities are unchecked at this one. Measured with Al alone, in other stacks: +40 mV for each 10¹⁴/cm² (Suarez-Segovia et al., IEEE Electron Device Letters), and +0.12 V for 0.56 nm of its oxide (Zheng et al., IEEE Transactions on Electron Devices, 2022). Measured with Ti alone, in other stacks: about +0.25 V for 1 nm of its oxide (Maeng et al., Applied Physics Letters 96, 082905, 2010).", "limits": "There is no silicon channel, gate metal or fixed charge, and the layer was put at the interface by hand. The potentials have no explicit long-range electrostatics. PET-MAD's energies favour large dipoles more than r²SCAN's do, so it probably exaggerates differences between layers. The slab's free faces can set its gap. The melt's height is fixed by an assumed volume for each oxide, which the added thickness mostly repeats.", "note": "This is one small glass. Its step scatters from glass to glass by 0.6 to 1.2 V, depending on the layer, so only the mean of many is a prediction. A state's shares are as the DFT code divides it among the atoms, and another division would give other shares.", "zero_of_the_shifts": "The blank only adds HfO₂ to HfO₂, which should shift nothing, yet its vacuum step lies 0.21 ± 0.05 V from that of the stack with no layer, for an unknown cause. So the zero of these shifts is unsure by about that much, and those from the blank were mostly more negative than the measured ones.", "threshold_shift_of_all_cells_V": {"mean": 0.027, "standard_error": 0.071, "cells": 127, "mean_from_the_stack_with_no_layer": 0.244}, "r2SCAN": {"vacuum_step_hafnia_less_silica_eV": -1.872, "slab_gap_eV": 3.032, "highest_filled_state_shares": {"O": 0.96, "Si": 0.03, "Hf": 0.02, "Al": 0.0, "Ti": 0.0}, "lowest_empty_state_shares": {"O": 0.19, "Si": 0.0, "Hf": 0.04, "Al": 0.0, "Ti": 0.77}, "threshold_shift_V": 0.812, "largest_force_left_eV_per_angstrom": 0.087, "dopants": {"Al": {"effective_coordination_number": 3.94, "oxygen_bond_angstrom": 1.762, "share_of_its_oxygens_on_Si": 0.25, "share_of_its_oxygens_on_Hf": 0.75}, "Ti": {"effective_coordination_number": 3.96, "oxygen_bond_angstrom": 1.842, "share_of_its_oxygens_on_Si": 0.25, "share_of_its_oxygens_on_Hf": 0.75}}, "Si_O_Si_bridges": 40, "oxygens_on_one_Si": 16, "O_O_bonds": 0}, "structure_from_the_learned_potentials": {"cell_angstrom": [10.5, 10.5, 28.0], "elements": "O O Si O O O O Si Si O O Si O O O Si O O Si Si Si O O Si O O O Si O O Si Si O O O O O Si Si O O O Si Si O O Si O O Si O O O O O O O O O Si O Si Si O O O O Si Si O O Si Hf O O O Hf Hf O O O Hf O Hf O Hf Hf O O Hf Hf O O O O Hf O O O O Hf Hf O Hf Hf O O O O O O O O O Hf Hf Hf Hf O O O O O Hf O O Hf O O O O Hf O O O Hf Hf O O O Hf O O O Al Ti Al O O O O O O O Ti", "tags": "10001011101011000110110111110011001110110101000100010101111001010000100011221212111121222222212221121212211211221112122212211111111212221122122111111111111", "positions_angstrom": [[8.87, 1.812, 11.274], [0.514, 7.755, 8.212], [7.578, 5.099, 6.25], [5.448, 2.96, 7.604], [7.805, 10.015, 10.457], [6.96, 9.418, 6.033], [6.337, 5.888, 15.197], [8.404, 2.91, 12.383], [3.464, 0.038, 9.64], [1.35, 4.02, 5.666], [1.569, 10.045, 13.279], [0.034, 3.964, 6.65], [10.474, 10.276, 11.089], [3.179, 6.94, 16.68], [3.249, 5.728, 5.896], [6.077, 6.374, 8.504], [7.47, 6.648, 5.676], [10.202, 5.839, 10.195], [9.172, 0.466, 10.419], [3.808, 7.034, 6.66], [5.499, 4.783, 10.696], [8.708, 4.402, 11.79], [5.039, 7.69, 5.831], [5.752, 2.381, 11.84], [9.191, 2.909, 13.79], [5.815, 0.998, 11.043], [6.42, 3.482, 10.808], [4.91, 7.048, 12.467], [6.71, 7.757, 7.937], [0.316, 5.029, 7.842], [6.313, 10.452, 9.906], [1.427, 9.829, 11.689], [4.504, 6.445, 8.034], [2.979, 3.756, 7.737], [6.921, 2.465, 12.954], [2.668, 0.188, 11.045], [0.74, 3.968, 12.17], [4.164, 3.02, 8.561], [10.162, 5.145, 11.694], [0.905, 5.06, 14.793], [4.05, 3.232, 5.413], [2.093, 6.371, 9.518], [5.555, 2.891, 5.998], [8.679, 0.462, 15.262], [9.461, 0.794, 8.844], [3.743, 1.508, 8.97], [9.966, 0.881, 7.314], [4.869, 9.688, 9.725], [0.534, 10.145, 7.002], [2.902, 4.169, 6.146], [2.411, 9.718, 8.741], [6.217, 6.076, 10.051], [6.595, 4.036, 5.486], [2.44, 5.817, 12.058], [0.008, 2.388, 7.038], [4.239, 2.769, 12.25], [5.108, 5.403, 12.156], [4.03, 7.554, 11.184], [1.54, 8.257, 11.305], [0.559, 6.25, 8.852], [9.084, 4.483, 6.084], [7.667, 5.828, 16.047], [1.488, 8.949, 7.656], [4.297, 4.126, 9.792], [8.576, 0.774, 6.504], [6.12, 1.372, 5.823], [6.996, 5.216, 7.785], [7.029, 0.372, 6.759], [2.503, 7.002, 10.967], [2.605, 8.134, 6.77], [6.599, 0.377, 8.383], [6.583, 7.89, 6.312], [6.439, 2.766, 16.836], [0.292, 6.122, 17.831], [6.402, 5.436, 22.579], [1.483, 0.188, 20.773], [3.78, 3.674, 18.43], [2.594, 8.935, 21.055], [3.172, 0.47, 16.07], [9.26, 3.687, 20.574], [0.778, 8.234, 15.284], [2.736, 4.02, 12.783], [8.198, 8.98, 18.916], [9.174, 3.582, 18.393], [3.96, 1.938, 22.543], [0.27, 3.158, 14.81], [0.008, 0.185, 22.16], [4.013, 0.189, 20.579], [9.208, 1.938, 22.534], [2.597, 1.938, 21.064], [7.844, 5.436, 21.051], [9.207, 5.441, 22.53], [6.403, 8.931, 22.579], [2.726, 5.385, 18.949], [1.151, 1.936, 22.587], [5.258, 0.182, 22.164], [4.01, 3.685, 20.58], [10.349, 1.893, 18.92], [8.741, 10.036, 16.696], [6.729, 3.684, 20.772], [2.007, 7.157, 18.2], [5.257, 7.183, 22.157], [3.557, 4.322, 14.592], [5.258, 3.684, 22.165], [7.846, 1.935, 21.057], [8.358, 5.361, 19.034], [10.461, 3.12, 16.795], [1.48, 3.686, 20.774], [0.962, 0.346, 17.264], [2.802, 8.998, 18.866], [9.258, 7.185, 20.568], [6.73, 0.184, 20.77], [7.604, 7.049, 17.206], [6.245, 7.981, 12.578], [3.77, 0.17, 18.256], [0.005, 3.686, 22.162], [1.366, 10.115, 15.221], [2.594, 5.438, 21.057], [1.15, 5.438, 22.581], [9.262, 0.19, 20.572], [5.464, 9.765, 18.074], [4.008, 7.183, 20.573], [6.403, 1.932, 22.583], [9.88, 10.362, 18.511], [7.698, 2.341, 18.572], [7.684, 1.592, 15.788], [6.961, 9.016, 17.168], [2.591, 1.888, 18.951], [7.904, 4.336, 16.691], [2.016, 2.36, 14.126], [0.254, 8.579, 18.565], [0.005, 7.185, 22.154], [6.205, 8.833, 15.406], [1.477, 7.186, 20.762], [3.96, 8.934, 22.529], [7.844, 8.935, 21.049], [4.362, 5.9, 15.481], [5.182, 2.315, 15.316], [6.728, 7.185, 20.762], [1.152, 8.933, 22.579], [9.258, 7.108, 18.532], [9.209, 8.936, 22.525], [3.958, 5.438, 22.535], [4.98, 1.989, 18.067], [1.186, 2.071, 17.739], [0.096, 6.632, 14.511], [6.881, 8.915, 13.852], [2.533, 3.076, 16.852], [10.223, 6.415, 12.755], [8.178, 10.038, 14.022], [5.054, 4.464, 17.143], [8.949, 6.339, 15.21], [10.249, 0.862, 15.001], [4.168, 7.078, 13.898], [3.451, 2.305, 15.404]]}, "structure_after_r2SCAN": {"cell_angstrom": [10.5, 10.5, 28.0], "elements": "O O Si O O O O Si Si O O Si O O O Si O O Si Si Si O O Si O O O Si O O Si Si O O O O O Si Si O O O Si Si O O Si O O Si O O O O O O O O O Si O Si Si O O O O Si Si O O Si Hf O O O Hf Hf O O O Hf O Hf O Hf Hf O O Hf Hf O O O O Hf O O O O Hf Hf O Hf Hf O O O O O O O O O Hf Hf Hf Hf O O O O O Hf O O Hf O O O O Hf O O O Hf Hf O O O Hf O O O Al Ti Al O O O O O O O Ti", "tags": "10001011101011000110110111110011001110110101000100010101111001010000100011221212111121222222212221121212211211221112122212211111111212221122122111111111111", "positions_angstrom": [[8.814, 1.649, 11.282], [0.514, 7.755, 8.212], [7.578, 5.099, 6.25], [5.448, 2.96, 7.604], [7.822, 9.865, 10.373], [6.96, 9.418, 6.033], [6.225, 5.451, 15.077], [8.386, 2.796, 12.342], [3.468, 0.024, 9.639], [1.35, 4.02, 5.666], [1.495, 9.814, 13.244], [0.034, 3.964, 6.65], [10.476, 10.159, 11.027], [3.056, 6.506, 16.619], [3.249, 5.728, 5.896], [6.077, 6.374, 8.504], [7.47, 6.648, 5.676], [10.124, 5.844, 10.137], [9.164, 0.351, 10.382], [3.808, 7.034, 6.66], [5.52, 4.695, 10.657], [8.665, 4.265, 11.698], [5.039, 7.69, 5.831], [5.741, 2.284, 11.792], [9.236, 2.767, 13.712], [5.886, 0.853, 11.096], [6.379, 3.341, 10.698], [4.884, 6.851, 12.452], [6.71, 7.757, 7.937], [0.316, 5.029, 7.842], [6.329, 10.369, 9.882], [1.413, 9.694, 11.635], [4.504, 6.445, 8.034], [2.979, 3.756, 7.737], [6.883, 2.47, 12.928], [2.665, 0.093, 11.058], [0.727, 3.81, 11.807], [4.164, 3.02, 8.561], [10.118, 4.992, 11.541], [0.904, 4.686, 14.628], [4.05, 3.232, 5.413], [2.077, 6.268, 9.515], [5.555, 2.891, 5.998], [8.599, 0.135, 15.21], [9.461, 0.794, 8.844], [3.743, 1.508, 8.97], [9.966, 0.881, 7.314], [4.86, 9.65, 9.698], [0.534, 10.145, 7.002], [2.902, 4.169, 6.146], [2.411, 9.718, 8.741], [6.221, 6.008, 10.039], [6.595, 4.036, 5.486], [2.432, 5.668, 12.074], [0.008, 2.388, 7.038], [4.201, 2.613, 12.141], [5.149, 5.238, 12.142], [4.014, 7.395, 11.18], [1.535, 8.127, 11.253], [0.559, 6.25, 8.852], [9.084, 4.483, 6.084], [7.556, 5.376, 15.917], [1.488, 8.949, 7.656], [4.265, 4.118, 9.786], [8.576, 0.774, 6.504], [6.12, 1.372, 5.823], [6.996, 5.216, 7.785], [7.029, 0.372, 6.759], [2.492, 6.853, 10.977], [2.605, 8.134, 6.77], [6.599, 0.377, 8.383], [6.583, 7.89, 6.312], [6.256, 2.343, 16.725], [0.121, 5.686, 17.682], [6.19, 4.954, 22.472], [1.271, -0.294, 20.666], [3.583, 3.22, 18.297], [2.382, 8.453, 20.948], [3.027, 0.057, 15.937], [9.048, 3.204, 20.467], [0.655, 7.844, 15.242], [2.624, 3.791, 12.643], [8.026, 8.518, 18.81], [8.96, 3.114, 18.314], [3.748, 1.456, 22.436], [0.243, 2.809, 14.841], [-0.204, -0.297, 22.053], [3.801, -0.293, 20.472], [8.997, 1.456, 22.427], [2.385, 1.456, 20.956], [7.632, 4.953, 20.944], [8.995, 4.959, 22.423], [6.192, 8.449, 22.472], [2.514, 4.896, 18.839], [0.939, 1.454, 22.48], [5.047, -0.3, 22.057], [3.799, 3.203, 20.472], [10.15, 1.415, 18.836], [8.597, 9.674, 16.618], [6.518, 3.201, 20.665], [1.842, 6.693, 18.102], [5.046, 6.701, 22.05], [3.479, 3.987, 14.475], [5.046, 3.202, 22.058], [7.634, 1.453, 20.95], [8.168, 4.906, 18.934], [10.324, 2.756, 16.799], [1.269, 3.204, 20.666], [0.84, -0.11, 17.209], [2.625, 8.538, 18.759], [9.046, 6.703, 20.461], [6.518, -0.298, 20.662], [7.49, 6.623, 17.049], [6.226, 7.764, 12.493], [3.579, -0.29, 18.142], [-0.206, 3.204, 22.055], [1.24, 9.717, 15.164], [2.382, 4.956, 20.95], [0.938, 4.956, 22.474], [9.05, -0.292, 20.465], [5.256, 9.287, 17.906], [3.796, 6.701, 20.466], [6.191, 1.45, 22.476], [9.728, 9.893, 18.436], [7.482, 1.872, 18.467], [7.588, 1.268, 15.675], [6.827, 8.589, 17.074], [2.4, 1.451, 18.844], [7.727, 3.901, 16.613], [1.92, 2.072, 13.952], [0.086, 8.112, 18.508], [-0.207, 6.703, 22.047], [6.196, 8.54, 15.274], [1.265, 6.704, 20.655], [3.748, 8.452, 22.422], [7.632, 8.452, 20.942], [4.258, 5.538, 15.362], [5.051, 1.873, 15.159], [6.516, 6.703, 20.655], [0.94, 8.45, 22.472], [9.092, 6.635, 18.425], [8.998, 8.454, 22.418], [3.747, 4.956, 22.428], [4.782, 1.534, 17.934], [0.995, 1.624, 17.674], [0.017, 6.24, 14.444], [6.87, 8.69, 13.734], [2.332, 2.606, 16.693], [10.196, 6.185, 12.695], [8.186, 9.761, 13.912], [4.878, 4.016, 17.038], [8.883, 5.808, 15.111], [10.169, 0.561, 14.992], [4.139, 6.857, 13.888], [3.317, 1.887, 15.246]]}, "run_times": ["melt and quench of 2 cells with the learned potential PET-MAD, 64 runs (155 atoms): 1,878 to 4,129 s each on 4 vCPUs (AMD EPYC, Intel Xeon).", "r²SCAN relaxation, 128 runs (155 atoms): 105 to 705 s each on 16 vCPUs (AMD EPYC, Intel Xeon).", "HSE06 single point, 4 runs (155 atoms): 358 to 824 s each on 16 vCPUs (AMD EPYC, Intel Xeon)."]}